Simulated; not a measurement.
{"formula": "C12H16CuN4O4", "space_group": "P2_1/c", "property": "magnetic ground state among collinear orders", "method": {"name": "r²SCAN+rVV10", "program": "dft", "known_error": "On insulators without a U in our tests, it told rightly whether a magnet has a net moment or is an antiferromagnet in 124 of 135, missed measured ordered moments by 0.4 μB on average, and gave an order to 9 of 22 that really have none. Its competing phases and elements may have used any of our builds. Put on one zero, their energies agreed within 0.13 meV per atom in nine of ten, but about one magnetic run in fifty ended in another state."}, "notes": ["The moments are spins alone, and a site's is that within a sphere whose radius is about 0.4 of its atom's shortest bond.", "A label such as N1 counts that element's sites, in the structure's order.", "r²SCAN binds monovalent Cu in oxides too weakly against divalent Cu and the metal, by about 0.1 eV for each Cu atom in our test against measurement. So it makes Cu₂O unstable against CuO and Cu, though the real one is stable.", "Without a U, the gap in r²SCAN+rVV10 of a compound with moments on an open d shell can be several times too narrow."], "caution": "Some of these results are doubtful; see the notes after them.", "structure": {"cell": {"a": 5.589, "b": 8.545, "c": 14.702, "beta": 104.73}, "sites": [["N", "4e", 0.1214, 0.0274, 0.1382], ["N", "4e", 0.3163, 0.5167, 0.7856], ["H", "4e", 0.0385, 0.7465, 0.3398], ["H", "4e", 0.1563, 0.0846, 0.5448], ["H", "4e", 0.2128, 0.1924, 0.3474], ["H", "4e", 0.1859, 0.0059, 0.6588], ["H", "4e", 0.2899, 0.6031, 0.0734], ["H", "4e", 0.3368, 0.6805, 0.6779], ["H", "4e", 0.3808, 0.5956, 0.9238], ["H", "4e", 0.4973, 0.7147, 0.8475], ["Cu", "2a", 0, 0, 0], ["C", "4e", 0.0765, 0.1501, 0.1919], ["C", "4e", 0.1984, 0.1249, 0.284], ["C", "4e", 0.2666, 0.5711, 0.6969], ["C", "4e", 0.2737, 0.0143, 0.6006], ["C", "4e", 0.4764, 0.5936, 0.8676], ["C", "4e", 0.4914, 0.5902, 0.5078], ["O", "4e", 0.2778, 0.6456, 0.5035], ["O", "4e", 0.3159, 0.1689, 0.9772]], "relaxed_in": "r²SCAN+rVV10", "starting_structure": "a measured one from the Crystallography Open Database"}, "values": {"magnetic_order": "ferromagnetic", "kind_of_order_is_decided_in_this_method": false, "net_moment_μB_per_formula_unit": 1.0, "magnetisation_T": 0.034, "site_moments_μB": {"N1": 0.04, "Cu": 0.69, "O1": 0.06}, "list_of_orders": [{"order": "parallel spins", "energy_meV_per_magnetic_atom": 0}, {"order": "spins opposed in none of the Cu–Cu pairs at 5.59 Å and half at 8.50 Å", "energy_meV_per_magnetic_atom": 0.0}, {"order": "spins opposed in none of the Cu–Cu pairs at 5.59 Å and all at 8.50 Å", "energy_meV_per_magnetic_atom": 0.0}, {"order": "spins opposed in all of the Cu–Cu pairs at 5.59 Å and none at 8.50 Å", "energy_meV_per_magnetic_atom": 3.8}]}, "ground_state": {"method": "r²SCAN+rVV10", "program": "dft", "energy_above_hull_meV_per_atom": 186}, "notes_on_the_results": {"notes": ["By their coarse meshes of k-points, the list's energies can be several meV off.", "Its volume ends 5% smaller than in the measured structure from which it began. The calculation leaves out thermal and zero-point expansion.", "The magnetic order is undecided, since the lowest states are too close to rank with confidence. One of them has opposed spins and no net moment, and the values are for another.", "This is the lowest state found from seven collinear starts. The list's distances and energies, per Cu, are from rougher runs with fewer k-points, on the structure relaxed from parallel spins. With the full k-points, and relaxed only where that promised a gain, the best other state (spins opposed in none of the pairs at 5.59 Å and all at 8.50 Å) lies within 0.1 meV per Cu of it. An order that turns over less often, as with two layers up and two down, or unevenly, as with one spin in four, lies closer to parallel spins, at 0.0 meV per Cu with the full k-points, but isn't counted as the best other state. The list leaves out further states, from +3.8 up."]}}